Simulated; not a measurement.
{"formula": "Sc3AlC3", "space_group": "Pmma", "property": "orbital make-up of the electronic states", "method": {"name": "r²SCAN, with Löwdin's projections of the states", "program": "our DFT code", "known_error": "In our tests on 61 crystals, our DFT code and VASP agreed within 0.05 eV on a centre and 1 point on a share nine times in ten, but another choice of orbitals often changes a share by 10 to 60% of itself, and typically moves a centre by 0.1 eV, or by 0.3 for an early metal's d and 0.7 for a metal's p."}, "notes": ["Our DFT code projects the states on free atoms' orbitals, made orthogonal by Löwdin's method, and our own script averages over energy, so counts and shares are approximate.", "A shell's centre is the mean energy of the middle 80% of its filled states, over all its element's atoms, and its marks are the means around their 10% and 90% points. Its count includes its share of the bonds, so a formally empty shell has one too.", "Energies are from the Fermi level, and states are counted down to −17 eV. A shell may have gaps between its marks, so its centre is a mean and needn't be a level. Weight in a distant band can pull a mark far out, and the centre too.", "Densities of states are of both spins, and are converged to about 5%, except beside narrow peaks and in dips. Those at the Fermi level are averaged over about 0.1 eV, so beside a steep edge they take in its tail.", "The rest of the states lies in shells that aren't named, such as most elements' outer s, or in no orbital, as between the atoms. Most metals' empty p shells aren't projected on, so their neighbours' counts and shares take in part of that weight.", "The d shell of Sc is wide enough to take in part of the neighbours' states, so its weight in the filled states and at the Fermi level can be too high."], "values": {"filled_shells": {"Sc 3d": {"electrons_per_atom": 1.8, "centre_eV": -2.76, "lower_mark_eV": -7.7, "upper_mark_eV": -0.5}, "Al 3p": {"electrons_per_atom": 2.3, "centre_eV": -2.82, "lower_mark_eV": -7.7, "upper_mark_eV": -0.8}, "C 2p": {"electrons_per_atom": 3.3, "centre_eV": -4.09, "lower_mark_eV": -8.2, "upper_mark_eV": -1.6}}, "states_at_the_fermi_level_per_eV_per_atom": 0.26, "mean_states_per_eV_per_atom_in_ranges_from_the_fermi_level": {"−1.5 to 0 eV": 0.34, "−0.3 to 0 eV": 0.28, "0 to 0.3 eV": 0.28, "0 to 1.5 eV": 0.38}, "shares_at_the_fermi_level_percent": {"Sc 3d": 60, "C 2p": 21, "Al 3p": 12, "the rest": 7}, "states_at_the_fermi_level_per_eV_per_atom_of_its_element": {"Sc 3d": 0.37, "Al 3p": 0.23, "C 2p": 0.13}}, "structure": {"cell": {"a": 6.499, "b": 3.3, "c": 9.563}, "sites": [["Sc", "2e", 0.25, 0, 0.0469], ["Sc", "4j", 0.012, 0.5, 0.2947], ["Al", "2e", 0.25, 0, 0.4996], ["C", "2e", 0.25, 0, 0.2906], ["C", "4j", 0.0125, 0.5, 0.9316]], "relaxed_in": "r²SCAN", "starting_structure": "a calculated one, made by putting other elements into a structure from the Materials Project or the Crystallography Open Database and relaxing it with the learned potential PET-OMat"}, "ground_state": {"method": "r²SCAN", "program": "our DFT code", "energy_above_hull_meV_per_atom": 66, "magnetic_order": "none"}, "notes_on_the_results": {"notes": ["Within 1.5 eV of the Fermi level the density of states, per eV and atom and averaged over about 0.1 eV, is highest (0.54) at −1.30 eV. It stays above half of that from −1.48 to −0.68 eV. Within 1.5 eV of the Fermi level it is lowest (0.19) at −0.50 eV."]}, "run_times": {"this_property": ["Our DFT code, r²SCAN single point with density of states (14 atoms, 264 k-points, 1,400-point k-mesh for the density of states): 25 s on 16 vCPUs (AMD EPYC)."]}}